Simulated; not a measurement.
{"formula": "YRhPtSi2", "space_group": "P4/nmm", "property": "band gap", "method": {"name": "HSE06, without phonons or spin–orbit coupling", "program": "dft", "known_error": "In our tests HSE06 closed several narrow gaps, of up to 0.3 eV, and an optical one of 0.75 eV. A zero can also be false where the real crystal has a lower symmetry."}, "structure": {"origin_choice": 2, "cell": {"a": 4.107, "c": 9.921}, "sites": [["Y", "2c", 0.25, 0.25, 0.2517], ["Rh", "2a", 0.75, 0.25, 0], ["Pt", "2c", 0.25, 0.25, 0.6297], ["Si", "2b", 0.75, 0.25, 0.5], ["Si", "2c", 0.25, 0.25, 0.8736]], "relaxed_in": "r²SCAN", "starting_structure": "a guess, made by putting other elements into another crystal's structure, and relaxing or resizing it with learned potentials"}, "values": {"band_gap_eV": 0.0, "band_gap_with_spin_orbit_eV": null}, "ground_state": {"method": "r²SCAN", "program": "dft", "energy_above_hull_meV_per_atom": 0, "band_gap_eV": 0.0, "band_gap_with_spin_orbit_eV": 0.0, "magnetic_order": "none"}, "notes_on_the_results": {"notes": ["HSE06 with spin–orbit coupling wasn't run, since so plain a metal would have no gap with it either."]}, "run_times": {"this_property": ["HSE06 single point with band energies (10 atoms, 147 k-points, bands at 7 k-points): 2.2 min on 16 vCPUs (AMD EPYC)."]}}